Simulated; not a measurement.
{"formula": "CuTi2S4", "space_group": "Fd-3m", "property": "phonon spectrum", "method": {"name": "harmonic phonons by finite displacements in r²SCAN", "program": "The DFT code for the forces and phonopy 4.13 for the interpolation, with our own scripts for the force constants and sums", "known_error": "In our tests on crystals that r²SCAN makes magnetic metals, the highest optical frequency at Γ, without any longitudinal shift, was typically 4% from the measured one and at worst 19% (12 crystals), but it gave a stable ferromagnet (hcp Co) a large imaginary mode in two programs."}, "notes": ["The force constants are from frozen waves at 3 distinct wavevectors, on a superlattice that is at least 14 Å across.", "The electrons are smeared by 0.15 eV, which weakens any anomaly that comes from the Fermi surface.", "The sums over the modes are given whether or not the crystal survives to each temperature, and leave out anharmonicity, thermal expansion, the electrons' part and the spins' part.", "The k-points can move a metal's low modes far: in our tests a denser mesh raised one by half in one metal, and made a large imaginary one real in another.", "The spectrum is that of this magnetic state, and weak moments that the real metal lacks could hide an instability.", "An instability that the Fermi surface causes between the calculated wavevectors could be missed, as could a weak one to a uniform strain.", "The Debye temperature is that of a Debye spectrum with the same mean frequency, and can lie far from the usual one, which rests on the sound waves.", "The dispersion's lines are in the reciprocal axes of the conventional cell, and run from Γ up to the wave that doubles the primitive cell. A point with * is interpolated, which is least sure for the lowest branches, and can make a real mode imaginary.", "The remaining notes are on the crystal's structure and ground state.", "Without a U, r²SCAN can turn an insulating sulfide or selenide with moments into a metal, as r²SCAN did GaV₄S₈ in our tests, though most such metals had no gap in HSE06 either."], "caution": "The crystal's structure or ground state is in some doubt; see the notes after the results.", "values": {"has_imaginary_modes": false, "highest_frequency_cm-1": 412, "optical_frequencies_at_gamma_cm-1": [117, 117, 117, 125, 125, 125, 133, 133, 133, 136, 136, 212, 212, 212, 232, 232, 232, 239, 239, 242, 244, 244, 244, 252, 252, 252, 281, 281, 290, 290, 290, 356, 356, 356, 395, 395, 395, 402, 404], "frequencies_at_zone_boundary_cm-1": {"L": [65, 65, 92, 92, 94, 108, 108, 118, 120, 126, 126, 146, 164, 174, 174, 197, 197, 220, 237, 237, 238, 238, 240, 241, 249, 249, 256, 256, 260, 271, 275, 275, 286, 286, 358, 358, 361, 372, 372, 384, 390, 412], "X": [81, 81, 86, 86, 95, 95, 105, 105, 122, 122, 156, 156, 161, 161, 192, 192, 194, 194, 231, 231, 237, 237, 247, 247, 256, 256, 259, 259, 264, 264, 267, 267, 285, 285, 356, 356, 376, 376, 381, 381, 384, 384]}, "dispersion_cm-1": {"(ζ, 0, 0)": {"ζ = 0": [0, 0, 0, 117, 117, 117, 125, 125, 125, 133, 133, 133, 136, 136, 212, 212, 212, 232, 232, 232, 239, 239, 242, 244, 244, 244, 252, 252, 252, 281, 281, 290, 290, 290, 356, 356, 356, 395, 395, 395, 402, 404], "ζ = 1/2*": [48, 48, 89, 107, 107, 111, 111, 115, 115, 125, 127, 146, 146, 167, 201, 201, 211, 213, 232, 233, 239, 239, 242, 242, 242, 251, 254, 255, 255, 276, 278, 281, 288, 288, 354, 354, 361, 383, 387, 387, 395, 403], "ζ = 1": [81, 81, 86, 86, 95, 95, 105, 105, 122, 122, 156, 156, 161, 161, 192, 192, 194, 194, 231, 231, 237, 237, 247, 247, 256, 256, 259, 259, 264, 264, 267, 267, 285, 285, 356, 356, 376, 376, 381, 381, 384, 384]}, "(ζ, ζ, 0)": {"ζ = 0": [0, 0, 0, 117, 117, 117, 125, 125, 125, 133, 133, 133, 136, 136, 212, 212, 212, 232, 232, 232, 239, 239, 242, 244, 244, 244, 252, 252, 252, 281, 281, 290, 290, 290, 356, 356, 356, 395, 395, 395, 402, 404], "ζ = 1/2*": [63, 63, 94, 96, 101, 108, 108, 117, 120, 125, 129, 146, 158, 176, 184, 195, 202, 207, 232, 235, 238, 239, 240, 245, 248, 250, 251, 256, 263, 272, 275, 276, 286, 286, 356, 360, 360, 370, 382, 383, 391, 406], "ζ = 1": [81, 81, 86, 86, 95, 95, 105, 105, 122, 122, 156, 156, 161, 161, 192, 192, 194, 194, 231, 231, 237, 237, 247, 247, 256, 256, 259, 259, 264, 264, 267, 267, 285, 285, 356, 356, 376, 376, 381, 381, 384, 384]}, "(ζ, ζ, ζ)": {"ζ = 0": [0, 0, 0, 117, 117, 117, 125, 125, 125, 133, 133, 133, 136, 136, 212, 212, 212, 232, 232, 232, 239, 239, 242, 244, 244, 244, 252, 252, 252, 281, 281, 290, 290, 290, 356, 356, 356, 395, 395, 395, 402, 404], "ζ = 1/4*": [40, 40, 82, 107, 110, 110, 113, 113, 122, 128, 128, 133, 158, 158, 204, 205, 205, 224, 235, 235, 235, 238, 238, 243, 248, 248, 252, 252, 252, 278, 278, 284, 288, 288, 356, 356, 357, 385, 385, 388, 397, 409], "ζ = 1/2": [65, 65, 92, 92, 94, 108, 108, 118, 120, 126, 126, 146, 164, 174, 174, 197, 197, 220, 237, 237, 238, 238, 240, 241, 249, 249, 256, 256, 260, 271, 275, 275, 286, 286, 358, 358, 361, 372, 372, 384, 390, 412]}}, "density_of_states": {"bin_width_cm-1": 25, "percent_of_modes": [0, 1, 3, 7, 13, 4, 6, 6, 3, 18, 13, 7, 0, 0, 9, 8, 2]}, "mean_frequency_cm-1": 226, "mean_frequency_by_element_cm-1": {"Cu": 147, "Ti": 182, "S": 267}, "debye_temperature_of_the_mean_frequency_K": 433, "widest_gap_cm-1": 64, "branch_groups": [{"branches": 34, "range_cm-1": [0, 290], "kinetic_energy_percent": {"S": 51, "Ti": 32, "Cu": 17}}, {"branches": 8, "range_cm-1": [354, 412], "kinetic_energy_percent": {"S": 84, "Ti": 13}}], "zero_point_energy_meV_per_atom": 42.0, "vibrational_free_energy_meV_per_atom": {"50 K": 42, "100 K": 39, "200 K": 26, "298 K": 2, "600 K": -110, "1000 K": -318}, "vibrational_entropy_J_per_K_mol_atoms": {"50 K": 1.9, "100 K": 7.4, "200 K": 18.5, "298 K": 27.0, "600 K": 43.4, "1000 K": 55.9}, "isochoric_heat_capacity_J_per_K_mol_atoms": {"50 K": 4.4, "100 K": 12.0, "200 K": 19.7, "298 K": 22.3, "600 K": 24.2, "1000 K": 24.7}, "isochoric_specific_heat_at_298_K_J_per_g_K": 0.543, "mean_on_site_force_constant_N_per_m": {"Cu": 97, "Ti": 115, "S": 149}, "rms_displacement_along_one_axis_at_298_K_Å": {"Cu": 0.095, "Ti": 0.1, "S": 0.085}, "rms_displacement_along_one_axis_at_0_K_Å": {"Cu": 0.046, "Ti": 0.05, "S": 0.049}}, "structure": {"origin_choice": 2, "cell": {"a": 9.982}, "sites": [["Cu", "8a", 0.125, 0.125, 0.125], ["Ti", "16d", 0.5, 0.5, 0.5], ["S", "32e", 0.2547, 0.2547, 0.2547]], "relaxed_in": "r²SCAN", "starting_structure": "a measured one from the Crystallography Open Database"}, "ground_state": {"method": "r²SCAN", "program": "dft", "energy_above_hull_meV_per_atom": 0, "magnetic_order": "ferromagnetic"}, "notes_on_the_results": {"notes": ["The zone's boundary is listed only where a wave doubles the cell. The softest mode there has 45% of its kinetic energy on Ti, 40% on S and 14% on Cu, and moves the atoms mostly across the wavevector. Ti moves furthest.", "The forces are those of its calculated ferromagnetic order at 0 K.", "The remaining notes are on the crystal's structure and ground state.", "Only estimates put some other structures of this formula higher, so one may still be lower. They rest partly on a stored DFT result in the DFT code's r²SCAN+rVV10, shifted by a fit to the scale of the DFT code's r²SCAN, and partly on a structure that a learned potential relaxed, and DFT didn't.", "DFT often gives a metal weak moments that the real one lacks, so this one's may not be real."]}, "run_times": {"this_property": ["r²SCAN single point, 15 runs (spin-polarised): from 11 s (14 atoms, 8×8×8 k-mesh) to 4.7 min (28 atoms, 256 k-points) on 16 vCPUs (AMD EPYC), summing to 45 min.", "phonopy, phonon spectrum and thermal properties from given force constants (14 atoms): 3 s on 4 vCPUs (AMD EPYC).", "phonopy, phonon density of states from given force constants (14 atoms): 4 s on 4 vCPUs (AMD EPYC).", "phonopy, phonon dispersion from given force constants (14 atoms): 2 s on 4 vCPUs (AMD EPYC).", "Together these used 12 vCPU-hours."]}}